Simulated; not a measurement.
{"formula": "BaPd(IO3)4", "space_group": "P1", "property": "relaxed structure and ground state", "method": {"name": "r²SCAN+D4", "program": "dft", "in_general": "The crystal is relaxed with density functional theory in a plane-wave PAW code, using r²SCAN+D4, with spin. That is r²SCAN, a meta-GGA functional, with the D4 correction for dispersion forces. DFT starts from a learned potential's guess (PET-MAD or PET-OMat) where that lies near the starting structure, and from the starting structure too where the guess goes far. A few collinear magnetic orders are tried wherever a moment survives, and the relaxation keeps the starting symmetry unless such an order lowers it. All this is at 0 K, for perfectly ordered crystals, without zero-point energy, spin–orbit coupling or a Hubbard U. D4 adds an attraction between pairs of atoms, whose strength goes by their elements, their numbers of neighbours and their estimated charges, and a term for triples. For many elements the pairs' strength can change abruptly with the number of neighbours, which put steps of up to 40 meV per atom in the energies of their measured crystals as we scaled the cells. Such steps turned up with Be, Na, Mg, K, Ca, Cr, Mn, Fe, Co, Ni, Rb, Sr, Tc, Ru, Pd, In, Sn, Cs, Ba, Eu, Re, Os, Tl and Pb, though seldom with some of them. Smaller ones, of up to about 7 meV per atom, also turned up with some of the other elements, most often Mo and W."}, "notes": ["The dispersion term of r²SCAN+D4 can change abruptly with an atom's number of neighbours. As we scaled measured crystals' cells, this put steps of up to 23 meV per atom in the energies of some with Pd, and of up to 10 meV per atom in the energies of some with Ba. We didn't check this crystal or its elements' references for such a step. One could make its cell and energy wrong."], "structure": {"cell": {"a": 5.732, "b": 7.304, "c": 8.046, "alpha": 105.48, "beta": 93.86, "gamma": 112.56}, "sites": [["Ba", "1a", 0.0037, 0.0008, -0.0037], ["Pd", "1a", 0.2114, 0.9971, 0.4757], ["I", "1a", 0.3005, 0.687, 0.6856], ["I", "1a", 0.3119, 0.6464, 0.1723], ["I", "1a", 0.6141, 0.3434, 0.8468], ["I", "1a", 0.6815, 0.3104, 0.3426], ["O", "1a", 0.0338, 0.3964, 0.0981], ["O", "1a", 0.0715, 0.7738, 0.5905], ["O", "1a", 0.108, 0.7918, 0.2338], ["O", "1a", 0.1641, 0.6874, 0.8837], ["O", "1a", 0.2854, 0.2066, 0.7121], ["O", "1a", 0.3351, 0.2195, 0.3578], ["O", "1a", 0.4344, 0.6525, 0.3873], ["O", "1a", 0.4882, 0.3192, 0.0462], ["O", "1a", 0.5739, 0.9391, 0.7726], ["O", "1a", 0.6306, 0.6016, 0.8709], ["O", "1a", 0.68, 0.0622, 0.2228], ["O", "1a", 0.8125, 0.3323, 0.5624]], "relaxed_in": "r²SCAN+D4", "starting_structure": "a measured one from the Crystallography Open Database", "before_relaxation": {"space_group": "P1", "cell": {"a": 5.753, "b": 7.33, "c": 8.119, "alpha": 105.49, "beta": 94.39, "gamma": 112.42}, "sites": [["Ba", "1a", 0, 0, 0], ["Pd", "1a", 0.2128, 0.9973, 0.4757], ["I", "1a", 0.2985, 0.6913, 0.6889], ["I", "1a", 0.3077, 0.6441, 0.1756], ["I", "1a", 0.6072, 0.3428, 0.8489], ["I", "1a", 0.6821, 0.307, 0.3455], ["O", "1a", 0.0314, 0.3975, 0.0949], ["O", "1a", 0.0744, 0.7745, 0.5884], ["O", "1a", 0.1074, 0.7906, 0.2329], ["O", "1a", 0.1694, 0.6942, 0.8845], ["O", "1a", 0.2884, 0.212, 0.7066], ["O", "1a", 0.3424, 0.2166, 0.3568], ["O", "1a", 0.4244, 0.6466, 0.3865], ["O", "1a", 0.4844, 0.3097, 0.0453], ["O", "1a", 0.5784, 0.938, 0.7711], ["O", "1a", 0.6264, 0.6029, 0.8772], ["O", "1a", 0.6944, 0.0628, 0.227], ["O", "1a", 0.8134, 0.3406, 0.5641]]}}, "values": {"volume_Å3_per_atom": 16.35, "density_g_per_cm3": 5.32, "formation_energy_eV_per_atom": -0.766, "band_gap_eV": 2.35, "least_direct_gap_eV": 2.43, "magnetic_order": "none"}, "measured": ["Measured at an unlisted temperature: a = 5.753 Å, b = 7.330 Å, c = 8.119 Å, α = 105.49°, β = 94.39° and γ = 112.42° (Sun et al., Inorganic Chemistry, 2010; COD 4316840). The relaxed volume is 1.5% smaller. In the measured cell, the relaxed fractional coordinates put every atom within 0.09 Å of its measured place."], "notes_on_the_results": {"notes": ["Relaxed BaPd(IO₃)₄: space group P1, 18 atoms in the primitive cell, 16.35 Å³ per atom, 5.32 g/cm³", "Neighbours: Ba has 10 O at 2.72 to 3.37 Å [2 more O at 3.95 to 3.98 Å]. Pd has 4 O (2 at 2.00, 1 at 2.01 and 1 at 2.02 Å) [PdO₄ square, angles 86 to 94°]. I1, I2, I3 and I4 have 3 O at 1.80 to 1.87 Å [IO₃ trigonal pyramid]. O1, O4, O8, O9, O10 and O11 have 1 I at 1.81 to 1.83 Å and 1 Ba at 2.72 to 2.77 Å. O2, O5 and O6 have 1 I at 1.85 to 1.86 Å, 1 Pd at 2.00 to 2.02 Å (I–O–Pd 114 to 121°) and 1 Ba at 3.01 to 3.37 Å. O3 has 1 I at 1.87 Å, 1 Pd at 2.00 Å (I–O–Pd 117°) and 1 Ba at 2.91 Å. O7 and O12 have 1 I at 1.80 to 1.81 Å. The shortest Ba–Pd distance is 3.97 Å.", "Formation energy: −0.766 eV per atom, from bcc Ba (space group Im-3m), fcc Pd (space group Fm-3m, ferromagnetic in r²SCAN+D4, unlike the real metal; the moments lower it by about 10 meV per atom), solid I₂ (space group Cmce) and O₂ molecules.", "Magnetism: no moments survive from a start with parallel spins.", "Band gap (r²SCAN+D4): 2.35 eV, indirect, from the zone-boundary point k = (0, 0, 0.5) to the zone-boundary point k = (0.5, 0, −0.5). The least direct gap is 2.43 eV, at a point near k = (−0.43, 0.12, 0.49). Here k is in the reciprocal axes of the conventional cell."]}, "run_times": {"this_calculation": ["r²SCAN+D4 single point, 2 runs (18 atoms): 15 s (36 k-points, spin-polarised) and 20 s (140 k-points) on 16 vCPUs (AMD EPYC).", "r²SCAN+D4 relaxation (18 atoms, 36 k-points, 8 steps): 19 s on 16 vCPUs (Intel Xeon).", "r²SCAN+D4 single point with band energies, 2 runs (18 atoms, 36 k-points): 16 s (bands at 155 k-points) and 17 s (bands at 59 k-points) on 16 vCPUs (AMD EPYC).", "Together these used 23 vCPU-minutes."]}}